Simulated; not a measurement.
{"formula": "SrPdWO6", "space_group": "P312", "property": "spin–orbit splittings at the band edges", "method": {"name": "r²SCAN with spin–orbit coupling", "program": "dft", "known_error": "In our tests on 11 semiconductors with no atom heavier than tellurium, r²SCAN's split-off energies were typically 5% under the measured ones (in Carrier and Wei, arXiv:cond-mat/0403409), while its gaps are usually too narrow, and its spin splittings have had only one test against measurement (Sakano et al., arXiv:1205.3005)."}, "notes": ["The bands, and so the gap, were made self-consistent with spin–orbit coupling, with no atom moved.", "Coordinates of k are in the reciprocal axes of the conventional cell.", "The remaining notes are on the crystal's structure and ground state.", "In our tests on compounds of Rh, Ir, Pd, Pt or Au with oxygen or a halogen, the gap in r²SCAN was typically 30 to 50% narrower than HSE06's, which may itself be too wide."], "structure": {"cell": {"a": 5.215, "c": 5.342}, "sites": [["Sr", "1a", 0, 0, 0], ["Pd", "1d", "1/3", "2/3", 0.5], ["W", "1f", "2/3", "1/3", 0.5], ["O", "6l", 0.3824, 0.0112, 0.702]], "relaxed_in": "r²SCAN", "starting_structure": "a calculated one from the Alexandria database"}, "values": {"r²SCAN_gap_without_the_coupling_eV": 1.93, "r²SCAN_gap_with_the_coupling_eV": 1.87, "valence_top_at": "K", "conduction_bottom_at": "near k = (0.62, −0.31, 0.44)", "valence_spin_splitting_meV": 110, "conduction_spin_splitting_meV": 20}, "ground_state": {"method": "r²SCAN", "program": "dft", "energy_above_hull_meV_per_atom": 86, "magnetic_order": "none"}, "notes_on_the_results": {"notes": ["Without the coupling, neither edge is a threefold level that lies clear of the other bands, so no split-off energy is given.", "Spins at the valence edge: the band's two branches lie 114 meV apart, with their spins along [0 0 1]. The edge is a valley away from the k-points at which time reversal makes them meet, so it has no linear coefficient. Of such points the band comes nearest to the edge at M, 304 meV lower, near which its branches part by 2αk, with α of 0.39 eV Å roughly along [0 1 0] and next to nothing across it.", "Spins at the conduction edge: the band's two branches lie 20 meV apart. The edge is a valley away from the k-points at which time reversal makes them meet, so it has no linear coefficient. Of such points the band comes nearest to the edge at M, 184 meV higher, near which its branches part by 2αk, with α of 0.09 eV Å roughly along [0 1 0] and next to nothing across it."]}, "run_times": {"this_property": ["r²SCAN+SOC single point with band energies (9 atoms, 81 k-points, with a search for the band edges over many further k-points): 16 s on 16 vCPUs (AMD EPYC)."]}}